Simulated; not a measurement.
{"formula": "Nb4BTe5", "space_group": "C2/m", "property": "Bader charges", "method": {"name": "r²SCAN, with Bader's analysis of the density", "program": "our DFT code", "known_error": "In our tests on over 100 crystals, our DFT code's and VASP's mean charges of an element differed by 0.01 e in the median, and by about 0.3 e at most, in perchlorates, where our DFT code's match a calculation with all the electrons."}, "notes": ["Sites are numbered by element in the order of the structure's list, and are given only where an element's atoms differ by 0.05 e or more.", "A Bader charge is not an oxidation state: in a salt it's usually smaller, and in an alloy it also counts how the atoms share the space.", "Our own script averages the atoms' charges, and gives any maximum of the density on a bond between two like atoms of a non-metal or metalloid to those atoms.", "Electrons between the atoms, as in an electride, count as an atom's unless the density has a maximum there.", "The values leave out spin–orbit coupling."], "structure": {"cell": {"a": 16.912, "b": 3.592, "c": 7.815, "beta": 103.06}, "sites": [["Nb", "4i", 0.1336, 0, 0.0688], ["Nb", "4i", 0.4963, 0, 0.1898], ["B", "2a", 0, 0, 0], ["Te", "2c", 0, 0, 0.5], ["Te", "4i", 0.327, 0, 0.1732], ["Te", "4i", 0.3402, 0, 0.6541]], "relaxed_in": "r²SCAN", "starting_structure": "a calculated one from the Alexandria database"}, "values": {"mean_charges_e": {"Nb": 1.24, "B": -1.7, "Te": -0.65}, "charges_of_unlike_sites_e": {"Nb1": 1.21, "Nb2": 1.27, "Te1": -0.73, "Te2": -0.68, "Te3": -0.59}, "mean_basin_volumes_Å3": {"Nb": 14.8, "B": 13.4, "Te": 31.7}}, "ground_state": {"method": "r²SCAN", "program": "our DFT code", "energy_above_hull_meV_per_atom": 42, "magnetic_order": "none"}, "run_times": {"this_property": ["Our DFT code, r²SCAN single point with Bader charges (10 atoms, 450 k-points): 21 s on 16 vCPUs (AMD EPYC)."]}}